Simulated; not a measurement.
{"formula": "SrFeIrO5", "space_group": "P-1", "property": "electric field gradients and quadrupole couplings", "method": {"name": "r²SCAN+U (U = 2.5 eV on Fe)", "program": "dft", "known_error": "These runs use the DFT code's usual PAW data, as the ground state did."}, "notes": ["The gradients are for atoms at rest. Vzz is the tensor's principal value of largest size. A coupling is the size of eQVzz/h, for the isotope's tabulated quadrupole moment Q (Stone, IAEA, INDC(NDS)-0833, 2021). A site's number counts its element's sites in the structure's order.", "Spin–orbit coupling is left out, which can move the gradients at and beside Ir. In our tests it moved some heavy elements' by next to nothing, and Bi's in Bi₂Se₃ by over half.", "The gradients are those of the magnetic state, whose order, uneven filling of the orbitals or slight distortion can give a site a gradient or an asymmetry that the structure's symmetry forbids. Where it makes a site's atoms differ, the largest is given. An NQR line leaves out the hyperfine field of that order, which would split it.", "The gradient at Ir depends on how its open d shell is filled, which spin–orbit coupling, left out here, can change. In our tests on four salts of Fe with nearly degenerate d orbitals, the splittings were mostly 1.6 to 3 times too large.", "The remaining notes are on the crystal's structure and ground state.", "The magnetic orders were compared without spin–orbit coupling, which is strong on Ir, and can change which is lowest.", "r²SCAN+U can choose the wrong magnetic order, or give one to a crystal that really has none."], "caution": "Some of these results are doubtful; see the notes after them.", "structure": {"cell": {"a": 5.641, "b": 5.887, "c": 7.276, "alpha": 106.31, "beta": 100.65, "gamma": 108.7}, "sites": [["Sr", "2i", 0.3462, 0.6794, 0.2176], ["Fe", "2i", 0.3069, 0.6813, 0.7291], ["Ir", "1a", 0, 0, 0], ["Ir", "1b", 0, 0, 0.5], ["O", "2i", 0.0635, 0.9176, 0.2401], ["O", "2i", 0.0806, 0.692, 0.8846], ["O", "2i", 0.2534, 0.3444, 0.579], ["O", "2i", 0.2852, 0.8807, 0.5755], ["O", "2i", 0.3678, 0.2235, 0.0741]], "relaxed_in": "r²SCAN+U (U = 2.5 eV on Fe)", "starting_structure": "a calculated one from the Alexandria database"}, "values": {"sites": {"Sr": {"Vzz_1e21_V_per_m2": 9.16, "asymmetry": 0.45, "isotope": "87Sr", "quadrupole_coupling_size_MHz": 67.5, "highest_NQR_line_MHz": 11.1}, "Fe": {"Vzz_1e21_V_per_m2": 4.51, "asymmetry": 0.83}, "Ir1": {"Vzz_1e21_V_per_m2": 31.7, "asymmetry": 0.8, "Vzz_axis": "at 16° to its shortest bond (to O)", "isotope": "191Ir", "quadrupole_coupling_size_MHz": 625, "highest_NQR_line_MHz": 344}, "Ir2": {"Vzz_1e21_V_per_m2": 27.1, "asymmetry": 0.81, "Vzz_axis": "at 18° to its shortest bond (to O)", "isotope": "191Ir", "quadrupole_coupling_size_MHz": 535, "highest_NQR_line_MHz": 295}, "O1": {"Vzz_1e21_V_per_m2": 9.75, "asymmetry": 0.4, "isotope": "17O", "quadrupole_coupling_size_MHz": 6.04, "highest_NQR_line_MHz": 1.76}, "O2": {"Vzz_1e21_V_per_m2": 9.01, "asymmetry": 0.23, "isotope": "17O", "quadrupole_coupling_size_MHz": 5.58, "highest_NQR_line_MHz": 1.66}, "O3": {"Vzz_1e21_V_per_m2": 7.12, "asymmetry": 0.28, "isotope": "17O", "quadrupole_coupling_size_MHz": 4.41, "highest_NQR_line_MHz": 1.3}, "O4": {"Vzz_1e21_V_per_m2": 8.95, "asymmetry": 0.41, "isotope": "17O", "quadrupole_coupling_size_MHz": 5.54, "highest_NQR_line_MHz": 1.61}, "O5": {"Vzz_1e21_V_per_m2": 7.1, "asymmetry": 0.24, "isotope": "17O", "quadrupole_coupling_size_MHz": 4.39, "highest_NQR_line_MHz": 1.3}}}, "ground_state": {"method": "r²SCAN+U", "program": "dft", "energy_above_hull_meV_per_atom": 33, "magnetic_order": "antiferromagnetic"}, "notes_on_the_results": {"notes": ["By Löwdin's projections in the DFT code, Ir1's d orbitals hold 6.73 electrons, and dxy + dx²−y² − (dxz + dyz)/2 − dz² is +0.45, with z along the axis of Vzz; Ir2's d orbitals hold 6.72 electrons, and dxy + dx²−y² − (dxz + dyz)/2 − dz² is +0.45, with z along the axis of Vzz. These counts move charge from anions to cations, so they compare only between sites with like neighbours, and to about 0.03 electron. A positive imbalance makes Vzz more positive, but uneven p orbitals, which aren't counted, often outweigh it.", "The gradient at Ir1 and Ir2 is less sure than the known error says.", "Where the asymmetry is near 1, Vzz's sign and axis say little.", "The remaining notes are on the crystal's structure and ground state.", "The crystal's relaxation began in space group C2/c with 16 atoms in the primitive cell, and didn't keep that symmetry.", "The electrons with a U may settle in several states, and this is the lowest that a search found in this cell.", "The crystal has moments on Ir, which has no U, and in our tests on such compounds so narrow a gap in r²SCAN+U was typically a seventh of HSE06's.", "We don't give the band gap with spin–orbit coupling, which is in doubt."]}, "run_times": {"this_property": ["r²SCAN+U single point with electric field gradients (32 atoms, 100 k-points, spin-polarised): 5.1 min on 16 vCPUs (Intel Xeon).", "r²SCAN+U single point (32 atoms, 100 k-points, spin-polarised): 1.8 min on 16 vCPUs (AMD EPYC).", "Together these used 1.8 vCPU-hours."]}}